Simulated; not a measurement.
{"material": "amorphous Y₀.₈Nb₀.₂O₁.₇ on GaN", "family": "amorphous insulators on GaN and silicon carbide", "design": {"channel": "GaN", "host": "Y", "guest": "Nb", "share": 0.2, "nitrogen": 0}, "what": "one periodic stack of amorphous Y₀.₈Nb₀.₂O₁.₇ and GaN(0001), with two interfaces", "formula": "Ga120Nb8Y32H18N120O77", "method": "Quenched from the melt with the learned potential PET-MAD, and partly relaxed in r²SCAN with the channel's inner planes held. The barriers use this stack's line-up, HSE06 edges for the channel, and dielectric-dependent PBE0 edges for the vibrating glass. The channel is two mirrored halves, whose backs are capped with hydrogen and face each other across a gap.", "check_against_measurements": {"summary": "Barriers for holes were compared with 18 photoemission values from three groups, mostly of simple oxides on GaN. A change of insulator within one group's values was 0.63 eV off, against 1.03 eV for predicting no change, but among the metal oxides alone it was hardly better than predicting no change. Barriers for electrons failed the same check (1.6 eV off, no better than no change), and oxynitrides, the interface's own dipole and the other properties are unchecked.", "properties": {"barrier for holes": {"bar": "missed, with an error in a change of 0.63 eV, where 0.5 was allowed and predicting no change gives 1.03", "least_change_taken_as_resolved": "0.65 eV"}}, "failed": {"barrier for electrons": "an error in a change of 1.63 eV, against a bar of 0.50 and 1.60 for predicting no change"}}, "known_limit": "Against 12 measured cases on GaN and SiC, ten of this method's conduction edges were within about 0.8 eV, as often high as low. MgO's was about 3 eV too low, and that of an oxide of Al and Ti 1.5 eV too high. So a change in the barrier for electrons between insulators was no better than predicting none.", "caveats": ["By our own rule, a cell is partly crystallised if its cations' strongest Bragg peak is over half a perfect crystal's. Glassy ones have 0.15 to 0.4 of it, and some lie between.", "The hybrid's gaps of these glasses can miss those of real films by about 2 eV either way. Silica's is 9.9 eV against a measured 8.9 (Afanas'ev and Stesmans, 2000), and MgO's barriers on GaN are 2.3 eV for holes and 0.1 for electrons, against a measured 1.2 and 2.8 (Supardan and colleagues, 2019)."], "quench_ps": 13.8, "partly_crystallised": false, "strongest_bragg_peak_of_the_cations": 0.358, "barriers_ev": {"electrons": 1.42, "holes": 1.029}, "r2scan_gap_at_one_k_point_ev": 2.311, "largest_force_left_ev_angstrom": 0.067, "structure_from_learned_potential": {"lattice_angstrom": [[9.567, 5.524, 0.0], [-9.567, 5.524, 0.0], [0.0, 0.0, 47.616]], "sites_fractional": [["Ga", 0.9985, 0.5055, 0.5887], ["Ga", 0.17, 0.8345, 0.5876], ["Ga", 0.0025, 0.0013, 0.5913], ["Ga", 0.1728, 0.3309, 0.5887], ["Ga", 0.3271, 0.6632, 0.5898], ["Ga", 0.3338, 0.1677, 0.5901], ["Ga", 0.4988, 0.4978, 0.5909], ["Ga", 0.6625, 0.8305, 0.5891], ["Ga", 0.5035, 0.9997, 0.5903], ["Ga", 0.6686, 0.334, 0.5906], ["Ga", 0.8366, 0.6704, 0.5923], ["Ga", 0.8355, 0.1658, 0.5809], ["N", 0.1655, 0.6659, 0.5744], ["N", 0.3387, 0.0042, 0.576], ["N", 0.167, 0.1638, 0.5754], ["N", 0.335, 0.4995, 0.5756], ["N", 0.4961, 0.831, 0.576], ["N", 0.5013, 0.3327, 0.5766], ["N", 0.6678, 0.6646, 0.5769], ["N", 0.8323, 0.9971, 0.5753], ["N", 0.669, 0.1683, 0.5753], ["N", 0.8311, 0.5025, 0.5762], ["N", 0.0, 0.834, 0.5764], ["N", 0.0039, 0.3358, 0.5766], ["Ga", 0.1673, 0.6669, 0.5343], ["Ga", 0.3342, 0.0011, 0.535], ["Ga", 0.1668, 0.1656, 0.5348], ["Ga", 0.3346, 0.5007, 0.5349], ["Ga", 0.4991, 0.8329, 0.5351], ["Ga", 0.4999, 0.3334, 0.5354], ["Ga", 0.667, 0.6654, 0.5356], ["Ga", 0.8334, 0.9972, 0.5339], ["Ga", 0.6646, 0.1669, 0.534], ["Ga", 0.8326, 0.501, 0.5353], ["Ga", 0.9992, 0.8327, 0.5354], ["Ga", 0.0029, 0.3361, 0.5341], ["N", 0.0, 0.5, 0.5213], ["N", 0.1667, 0.8333, 0.5213], ["N", 0.0, 0.0, 0.5213], ["N", 0.1667, 0.3333, 0.5213], ["N", 0.3333, 0.6667, 0.5213], ["N", 0.3333, 0.1667, 0.5213], ["N", 0.5, 0.5, 0.5213], ["N", 0.6667, 0.8333, 0.5213], ["N", 0.5, 0.0, 0.5213], ["N", 0.6667, 0.3333, 0.5213], ["N", 0.8333, 0.6667, 0.5213], ["N", 0.8333, 0.1667, 0.5213], ["Ga", 0.0, 0.5, 0.4802], ["Ga", 0.1667, 0.8333, 0.4802], ["Ga", 0.0, 0.0, 0.4802], ["Ga", 0.1667, 0.3333, 0.4802], ["Ga", 0.3333, 0.6667, 0.4802], ["Ga", 0.3333, 0.1667, 0.4802], ["Ga", 0.5, 0.5, 0.4802], ["Ga", 0.6667, 0.8333, 0.4802], ["Ga", 0.5, 0.0, 0.4802], ["Ga", 0.6667, 0.3333, 0.4802], ["Ga", 0.8333, 0.6667, 0.4802], ["Ga", 0.8333, 0.1667, 0.4802], ["N", 0.1667, 0.6667, 0.4667], ["N", 0.3333, 1.0, 0.4667], ["N", 0.1667, 0.1667, 0.4667], ["N", 0.3333, 0.5, 0.4667], ["N", 0.5, 0.8333, 0.4667], ["N", 0.5, 0.3333, 0.4667], ["N", 0.6667, 0.6667, 0.4667], ["N", 0.8333, 1.0, 0.4667], ["N", 0.6667, 0.1667, 0.4667], ["N", 0.8333, 0.5, 0.4667], ["N", 0.0, 0.8333, 0.4667], ["N", 1.0, 0.3333, 0.4667], ["Ga", 0.1667, 0.6667, 0.4256], ["Ga", 0.3333, 1.0, 0.4256], ["Ga", 0.1667, 0.1667, 0.4256], ["Ga", 0.3333, 0.5, 0.4256], ["Ga", 0.5, 0.8333, 0.4256], ["Ga", 0.5, 0.3333, 0.4256], ["Ga", 0.6667, 0.6667, 0.4256], ["Ga", 0.8333, 1.0, 0.4256], ["Ga", 0.6667, 0.1667, 0.4256], ["Ga", 0.8333, 0.5, 0.4256], ["Ga", 0.0, 0.8333, 0.4256], ["Ga", 1.0, 0.3333, 0.4256], ["N", 0.0, 0.5, 0.4122], ["N", 0.1667, 0.8333, 0.4122], ["N", 0.0, 0.0, 0.4122], ["N", 0.1667, 0.3333, 0.4122], ["N", 0.3333, 0.6667, 0.4122], ["N", 0.3333, 0.1667, 0.4122], ["N", 0.5, 0.5, 0.4122], ["N", 0.6667, 0.8333, 0.4122], ["N", 0.5, 0.0, 0.4122], ["N", 0.6667, 0.3333, 0.4122], ["N", 0.8333, 0.6667, 0.4122], ["N", 0.8333, 0.1667, 0.4122], ["Ga", 0.0, 0.5, 0.3711], ["Ga", 0.1667, 0.8333, 0.3711], ["Ga", 0.0, 0.0, 0.3711], ["Ga", 0.1667, 0.3333, 0.3711], ["Ga", 0.3333, 0.6667, 0.3711], ["Ga", 0.3333, 0.1667, 0.3711], ["Ga", 0.5, 0.5, 0.3711], ["Ga", 0.6667, 0.8333, 0.3711], ["Ga", 0.5, 0.0, 0.3711], ["Ga", 0.6667, 0.3333, 0.3711], ["Ga", 0.8333, 0.6667, 0.3711], ["Ga", 0.8333, 0.1667, 0.3711], ["N", 0.1667, 0.6667, 0.3576], ["N", 0.3333, 1.0, 0.3576], ["N", 0.1667, 0.1667, 0.3576], ["N", 0.3333, 0.5, 0.3576], ["N", 0.5, 0.8333, 0.3576], ["N", 0.5, 0.3333, 0.3576], ["N", 0.6667, 0.6667, 0.3576], ["N", 0.8333, 1.0, 0.3576], ["N", 0.6667, 0.1667, 0.3576], ["N", 0.8333, 0.5, 0.3576], ["N", 0.0, 0.8333, 0.3576], ["N", 1.0, 0.3333, 0.3576], ["H", 0.3333, 1.0, 0.3362], ["H", 0.1667, 0.1667, 0.3362], ["H", 0.3333, 0.5, 0.3362], ["H", 0.5, 0.8333, 0.3362], ["H", 0.6667, 0.6667, 0.3362], ["H", 0.6667, 0.1667, 0.3362], ["H", 0.8333, 0.5, 0.3362], ["H", 0.0, 0.8333, 0.3362], ["H", 1.0, 0.3333, 0.3362], ["Ga", 0.0008, 0.4991, 0.0072], ["Ga", 0.1614, 0.834, 0.0007], ["Ga", 0.9989, 0.9988, 0.0005], ["Ga", 0.168, 0.3332, 0.0], ["Ga", 0.336, 0.6685, 0.0009], ["Ga", 0.3339, 0.1648, 0.9989], ["Ga", 0.4994, 0.4995, 0.9986], ["Ga", 0.6663, 0.826, 0.9978], ["Ga", 0.4965, 0.9967, 0.0006], ["Ga", 0.6667, 0.3309, 0.0022], ["Ga", 0.8369, 0.6706, 0.9975], ["Ga", 0.8304, 0.1612, 0.9995], ["N", 0.1663, 0.6681, 0.0141], ["N", 0.3304, 0.9981, 0.0137], ["N", 0.1681, 0.1661, 0.0129], ["N", 0.3331, 0.4996, 0.0137], ["N", 0.5032, 0.8333, 0.0137], ["N", 0.4989, 0.3326, 0.0132], ["N", 0.6682, 0.6623, 0.0128], ["N", 0.8314, 0.9955, 0.0134], ["N", 0.6658, 0.1635, 0.014], ["N", 0.8342, 0.5021, 0.013], ["N", 0.9967, 0.8326, 0.0142], ["N", 0.9982, 0.3301, 0.0136], ["Ga", 0.1686, 0.6688, 0.0554], ["Ga", 0.3334, 0.0004, 0.0545], ["Ga", 0.1672, 0.1662, 0.0541], ["Ga", 0.334, 0.5, 0.0543], ["Ga", 0.5017, 0.8338, 0.0543], ["Ga", 0.4988, 0.3335, 0.0542], ["Ga", 0.6669, 0.6665, 0.0536], ["Ga", 0.8325, 0.9984, 0.0541], ["Ga", 0.6666, 0.1656, 0.0547], ["Ga", 0.832, 0.5013, 0.0551], ["Ga", 0.999, 0.833, 0.0546], ["Ga", 0.9997, 0.3309, 0.0552], ["N", 0.0, 0.5, 0.068], ["N", 0.1667, 0.8333, 0.068], ["N", 0.0, 0.0, 0.068], ["N", 0.1667, 0.3333, 0.068], ["N", 0.3333, 0.6667, 0.068], ["N", 0.3333, 0.1667, 0.068], ["N", 0.5, 0.5, 0.068], ["N", 0.6667, 0.8333, 0.068], ["N", 0.5, 0.0, 0.068], ["N", 0.6667, 0.3333, 0.068], ["N", 0.8333, 0.6667, 0.068], ["N", 0.8333, 0.1667, 0.068], ["Ga", 0.0, 0.5, 0.1091], ["Ga", 0.1667, 0.8333, 0.1091], ["Ga", 0.0, 0.0, 0.1091], ["Ga", 0.1667, 0.3333, 0.1091], ["Ga", 0.3333, 0.6667, 0.1091], ["Ga", 0.3333, 0.1667, 0.1091], ["Ga", 0.5, 0.5, 0.1091], ["Ga", 0.6667, 0.8333, 0.1091], ["Ga", 0.5, 0.0, 0.1091], ["Ga", 0.6667, 0.3333, 0.1091], ["Ga", 0.8333, 0.6667, 0.1091], ["Ga", 0.8333, 0.1667, 0.1091], ["N", 0.1667, 0.6667, 0.1225], ["N", 0.3333, 1.0, 0.1225], ["N", 0.1667, 0.1667, 0.1225], ["N", 0.3333, 0.5, 0.1225], ["N", 0.5, 0.8333, 0.1225], ["N", 0.5, 0.3333, 0.1225], ["N", 0.6667, 0.6667, 0.1225], ["N", 0.8333, 1.0, 0.1225], ["N", 0.6667, 0.1667, 0.1225], ["N", 0.8333, 0.5, 0.1225], ["N", 0.0, 0.8333, 0.1225], ["N", 1.0, 0.3333, 0.1225], ["Ga", 0.1667, 0.6667, 0.1636], ["Ga", 0.3333, 1.0, 0.1636], ["Ga", 0.1667, 0.1667, 0.1636], ["Ga", 0.3333, 0.5, 0.1636], ["Ga", 0.5, 0.8333, 0.1636], ["Ga", 0.5, 0.3333, 0.1636], ["Ga", 0.6667, 0.6667, 0.1636], ["Ga", 0.8333, 1.0, 0.1636], ["Ga", 0.6667, 0.1667, 0.1636], ["Ga", 0.8333, 0.5, 0.1636], ["Ga", 0.0, 0.8333, 0.1636], ["Ga", 1.0, 0.3333, 0.1636], ["N", 0.0, 0.5, 0.1771], ["N", 0.1667, 0.8333, 0.1771], ["N", 0.0, 0.0, 0.1771], ["N", 0.1667, 0.3333, 0.1771], ["N", 0.3333, 0.6667, 0.1771], ["N", 0.3333, 0.1667, 0.1771], ["N", 0.5, 0.5, 0.1771], ["N", 0.6667, 0.8333, 0.1771], ["N", 0.5, 0.0, 0.1771], ["N", 0.6667, 0.3333, 0.1771], ["N", 0.8333, 0.6667, 0.1771], ["N", 0.8333, 0.1667, 0.1771], ["Ga", 0.0, 0.5, 0.2182], ["Ga", 0.1667, 0.8333, 0.2182], ["Ga", 0.0, 0.0, 0.2182], ["Ga", 0.1667, 0.3333, 0.2182], ["Ga", 0.3333, 0.6667, 0.2182], ["Ga", 0.3333, 0.1667, 0.2182], ["Ga", 0.5, 0.5, 0.2182], ["Ga", 0.6667, 0.8333, 0.2182], ["Ga", 0.5, 0.0, 0.2182], ["Ga", 0.6667, 0.3333, 0.2182], ["Ga", 0.8333, 0.6667, 0.2182], ["Ga", 0.8333, 0.1667, 0.2182], ["N", 0.1667, 0.6667, 0.2316], ["N", 0.3333, 1.0, 0.2316], ["N", 0.1667, 0.1667, 0.2316], ["N", 0.3333, 0.5, 0.2316], ["N", 0.5, 0.8333, 0.2316], ["N", 0.5, 0.3333, 0.2316], ["N", 0.6667, 0.6667, 0.2316], ["N", 0.8333, 1.0, 0.2316], ["N", 0.6667, 0.1667, 0.2316], ["N", 0.8333, 0.5, 0.2316], ["N", 0.0, 0.8333, 0.2316], ["N", 1.0, 0.3333, 0.2316], ["H", 0.3333, 1.0, 0.253], ["H", 0.1667, 0.1667, 0.253], ["H", 0.3333, 0.5, 0.253], ["H", 0.5, 0.8333, 0.253], ["H", 0.6667, 0.6667, 0.253], ["H", 0.6667, 0.1667, 0.253], ["H", 0.8333, 0.5, 0.253], ["H", 0.0, 0.8333, 0.253], ["H", 1.0, 0.3333, 0.253], ["O", 0.8458, 0.6785, 0.6328], ["O", 0.6812, 0.3305, 0.6288], ["O", 0.267, 0.5665, 0.8643], ["Y", 0.2816, 0.5933, 0.7123], ["O", 0.5463, 0.3048, 0.7637], ["Y", 0.2277, 0.7074, 0.8354], ["O", 0.1864, 0.6113, 0.9168], ["O", 0.6617, 0.81, 0.9595], ["Nb", 0.527, 0.2205, 0.9397], ["O", 0.6894, 0.1766, 0.7292], ["O", 0.0517, 0.0335, 0.9071], ["O", 0.6576, 0.7654, 0.8693], ["Y", 0.0086, 0.175, 0.9337], ["O", 0.7939, 0.563, 0.8243], ["Nb", 0.3018, 0.2984, 0.6569], ["O", 0.3459, 0.7364, 0.7959], ["Nb", 0.9392, 0.2134, 0.8295], ["O", 0.365, 0.5254, 0.7587], ["Y", 0.2966, 0.8232, 0.936], ["O", 0.138, 0.3535, 0.9013], ["Y", 0.0413, 0.6954, 0.6541], ["O", 0.2642, 0.2486, 0.7812], ["O", 0.2897, 0.9279, 0.8447], ["O", 0.1892, 0.8376, 0.6255], ["O", 0.8799, 0.1983, 0.7922], ["O", 0.3611, 0.166, 0.9599], ["O", 0.4347, 0.7583, 0.6878], ["Y", 0.7556, 0.7434, 0.7227], ["O", 0.3222, 0.2238, 0.8715], ["O", 0.4749, 0.8129, 0.9086], ["O", 0.813, 0.0745, 0.9055], ["O", 0.0815, 0.6766, 0.7986], ["O", 0.5278, 0.0228, 0.6281], ["Y", 0.7523, 0.2164, 0.8839], ["Y", 0.7081, 0.2285, 0.7718], ["Y", 0.9609, 0.1413, 0.6972], ["O", 0.3245, 0.676, 0.9632], ["O", 0.6718, 0.8707, 0.7391], ["O", 0.4922, 0.5059, 0.9602], ["Nb", 0.0092, 0.8678, 0.9346], ["O", 0.099, 0.5706, 0.6873], ["Y", 0.4776, 0.6654, 0.6526], ["O", 0.1651, 0.1733, 0.6801], ["O", 0.5203, 0.093, 0.6835], ["O", 0.5546, 0.3619, 0.9153], ["Y", 0.5717, 0.9498, 0.71], ["Y", 0.1442, 0.3517, 0.7702], ["O", 0.4513, 0.4444, 0.8316], ["Y", 0.2471, 0.3561, 0.8534], ["Y", 0.9201, 0.4177, 0.7158], ["Y", 0.3452, 0.1078, 0.7719], ["O", 0.9646, 0.8386, 0.8556], ["O", 0.3008, 0.6319, 0.6275], ["Y", 0.7055, 0.1804, 0.6566], ["Nb", 0.476, 0.7093, 0.8777], ["O", 0.8567, 0.6892, 0.9586], ["O", 0.4621, 0.3318, 0.6779], ["Y", 0.6662, 0.6017, 0.9295], ["Y", 0.317, 0.5091, 0.937], ["O", 0.1245, 0.3659, 0.8168], ["Y", 0.8223, 0.8704, 0.6551], ["Y", 0.5148, 0.025, 0.8349], ["O", 0.9494, 0.3428, 0.8575], ["Y", 0.5411, 0.2563, 0.7134], ["Y", 0.3471, 0.0043, 0.6518], ["Y", 0.6646, 0.4861, 0.6558], ["O", 0.0308, 0.2945, 0.7304], ["O", 0.3261, 0.1717, 0.6298], ["O", 0.8442, 0.4407, 0.7588], ["O", 0.5673, 0.1138, 0.9138], ["O", 0.46, 0.5474, 0.8993], ["O", 0.2003, 0.8862, 0.7599], ["O", 0.7439, 0.0102, 0.6783], ["O", 0.9823, 0.0028, 0.6284], ["O", 0.4848, 0.996, 0.9619], ["Nb", 0.0711, 0.4791, 0.8915], ["O", 0.5112, 0.0666, 0.7919], ["O", 0.7505, 0.5554, 0.8834], ["O", 0.9253, 0.2896, 0.6737], ["O", 0.1815, 0.3184, 0.6274], ["O", 0.7569, 0.078, 0.847], ["O", 0.1514, 0.868, 0.9099], ["O", 0.032, 0.1274, 0.8474], ["O", 0.2996, 0.4642, 0.6756], ["O", 0.845, 0.7964, 0.9127], ["O", 0.7459, 0.4103, 0.6902], ["O", 0.3854, 0.7902, 0.742], ["Y", 0.5219, 0.744, 0.7699], ["O", 0.3258, 0.114, 0.7278], ["Y", 0.1203, 0.9286, 0.7175], ["Y", 0.8686, 0.6216, 0.7775], ["O", 0.1393, 0.8333, 0.9625], ["O", 0.6638, 0.64, 0.7699], ["O", 0.929, 0.9247, 0.7006], ["O", 0.0115, 0.0019, 0.9612], ["O", 0.6502, 0.8172, 0.627], ["Y", 0.1135, 0.447, 0.6504], ["Nb", 0.8856, 0.6447, 0.8568], ["Nb", 0.219, 0.7314, 0.7681], ["O", 0.6049, 0.2293, 0.8551], ["O", 0.9351, 0.7359, 0.7384], ["O", 0.6735, 0.3246, 0.9635], ["O", 0.6697, 0.6682, 0.6801], ["O", 0.1623, 0.336, 0.9617], ["O", 0.4872, 0.4828, 0.6301], ["Y", 0.5413, 0.3777, 0.8662], ["O", 0.458, 0.8112, 0.8472], ["O", 0.1267, 0.5642, 0.7478], ["Y", 0.4789, 0.4375, 0.7851], ["O", 0.9965, 0.5171, 0.6269], ["Y", 0.6512, 0.9753, 0.9387], ["Y", 0.184, 0.0044, 0.8722], ["Y", 0.8581, 0.9507, 0.8761], ["O", 0.1792, 0.8692, 0.6813], ["O", 0.9041, 0.3928, 0.9099], ["O", 0.8324, 0.1425, 0.9617], ["O", 0.0382, 0.6161, 0.8654]]}, "structure_after_r2scan": {"lattice_angstrom": [[9.567, 5.524, 0.0], [-9.567, 5.524, 0.0], [0.0, 0.0, 47.616]], "sites_fractional": [["Ga", 0.9983, 0.5054, 0.5887], ["Ga", 0.1694, 0.8342, 0.5878], ["Ga", 0.0009, 0.0006, 0.5909], ["Ga", 0.172, 0.331, 0.5887], ["Ga", 0.3268, 0.6627, 0.5899], ["Ga", 0.3326, 0.1671, 0.59], ["Ga", 0.4979, 0.4974, 0.5908], ["Ga", 0.6621, 0.83, 0.5891], ["Ga", 0.5024, 0.9993, 0.5903], ["Ga", 0.6678, 0.3336, 0.5906], ["Ga", 0.8357, 0.6698, 0.5922], ["Ga", 0.835, 0.1653, 0.5811], ["N", 0.1655, 0.6661, 0.5745], ["N", 0.3376, 0.0038, 0.576], ["N", 0.1663, 0.1637, 0.5754], ["N", 0.3346, 0.4993, 0.5755], ["N", 0.4958, 0.8308, 0.576], ["N", 0.5003, 0.3323, 0.5766], ["N", 0.6671, 0.6639, 0.5769], ["N", 0.8312, 0.9964, 0.5751], ["N", 0.6683, 0.168, 0.5754], ["N", 0.8308, 0.5021, 0.5761], ["N", 0.9996, 0.8334, 0.5764], ["N", 0.0034, 0.3357, 0.5766], ["Ga", 0.1673, 0.6671, 0.5344], ["Ga", 0.334, 0.001, 0.5351], ["Ga", 0.1668, 0.1657, 0.5349], ["Ga", 0.3346, 0.5007, 0.535], ["Ga", 0.4989, 0.8328, 0.5352], ["Ga", 0.4997, 0.3335, 0.5355], ["Ga", 0.667, 0.6653, 0.5357], ["Ga", 0.8332, 0.9971, 0.534], ["Ga", 0.6645, 0.1669, 0.5341], ["Ga", 0.8325, 0.5011, 0.5353], ["Ga", 0.9992, 0.8326, 0.5355], ["Ga", 0.0029, 0.3361, 0.5342], ["N", 0.0, 0.5, 0.5213], ["N", 0.1667, 0.8333, 0.5213], ["N", 0.0, 0.0, 0.5213], ["N", 0.1667, 0.3333, 0.5213], ["N", 0.3333, 0.6667, 0.5213], ["N", 0.3333, 0.1667, 0.5213], ["N", 0.5, 0.5, 0.5213], ["N", 0.6667, 0.8333, 0.5213], ["N", 0.5, 0.0, 0.5213], ["N", 0.6667, 0.3333, 0.5213], ["N", 0.8333, 0.6667, 0.5213], ["N", 0.8333, 0.1667, 0.5213], ["Ga", 0.0, 0.5, 0.4802], ["Ga", 0.1667, 0.8333, 0.4802], ["Ga", 0.0, 0.0, 0.4802], ["Ga", 0.1667, 0.3333, 0.4802], ["Ga", 0.3333, 0.6667, 0.4802], ["Ga", 0.3333, 0.1667, 0.4802], ["Ga", 0.5, 0.5, 0.4802], ["Ga", 0.6667, 0.8333, 0.4802], ["Ga", 0.5, 0.0, 0.4802], ["Ga", 0.6667, 0.3333, 0.4802], ["Ga", 0.8333, 0.6667, 0.4802], ["Ga", 0.8333, 0.1667, 0.4802], ["N", 0.1667, 0.6667, 0.4667], ["N", 0.3333, 1.0, 0.4667], ["N", 0.1667, 0.1667, 0.4667], ["N", 0.3333, 0.5, 0.4667], ["N", 0.5, 0.8333, 0.4667], ["N", 0.5, 0.3333, 0.4667], ["N", 0.6667, 0.6667, 0.4667], ["N", 0.8333, 1.0, 0.4667], ["N", 0.6667, 0.1667, 0.4667], ["N", 0.8333, 0.5, 0.4667], ["N", 0.0, 0.8333, 0.4667], ["N", 1.0, 0.3333, 0.4667], ["Ga", 0.1667, 0.6667, 0.4256], ["Ga", 0.3333, 1.0, 0.4256], ["Ga", 0.1667, 0.1667, 0.4256], ["Ga", 0.3333, 0.5, 0.4256], ["Ga", 0.5, 0.8333, 0.4256], ["Ga", 0.5, 0.3333, 0.4256], ["Ga", 0.6667, 0.6667, 0.4256], ["Ga", 0.8333, 1.0, 0.4256], ["Ga", 0.6667, 0.1667, 0.4256], ["Ga", 0.8333, 0.5, 0.4256], ["Ga", 0.0, 0.8333, 0.4256], ["Ga", 1.0, 0.3333, 0.4256], ["N", 0.0, 0.5, 0.4122], ["N", 0.1667, 0.8333, 0.4122], ["N", 0.0, 0.0, 0.4122], ["N", 0.1667, 0.3333, 0.4122], ["N", 0.3333, 0.6667, 0.4122], ["N", 0.3333, 0.1667, 0.4122], ["N", 0.5, 0.5, 0.4122], ["N", 0.6667, 0.8333, 0.4122], ["N", 0.5, 0.0, 0.4122], ["N", 0.6667, 0.3333, 0.4122], ["N", 0.8333, 0.6667, 0.4122], ["N", 0.8333, 0.1667, 0.4122], ["Ga", 0.0, 0.5, 0.3711], ["Ga", 0.1667, 0.8333, 0.3711], ["Ga", 0.0, 0.0, 0.3711], ["Ga", 0.1667, 0.3333, 0.3711], ["Ga", 0.3333, 0.6667, 0.3711], ["Ga", 0.3333, 0.1667, 0.3711], ["Ga", 0.5, 0.5, 0.3711], ["Ga", 0.6667, 0.8333, 0.3711], ["Ga", 0.5, 0.0, 0.3711], ["Ga", 0.6667, 0.3333, 0.3711], ["Ga", 0.8333, 0.6667, 0.3711], ["Ga", 0.8333, 0.1667, 0.3711], ["N", 0.1667, 0.6667, 0.3576], ["N", 0.3333, 1.0, 0.3576], ["N", 0.1667, 0.1667, 0.3576], ["N", 0.3333, 0.5, 0.3576], ["N", 0.5, 0.8333, 0.3576], ["N", 0.5, 0.3333, 0.3576], ["N", 0.6667, 0.6667, 0.3576], ["N", 0.8333, 1.0, 0.3576], ["N", 0.6667, 0.1667, 0.3576], ["N", 0.8333, 0.5, 0.3576], ["N", 0.0, 0.8333, 0.3576], ["N", 1.0, 0.3333, 0.3576], ["H", 0.3333, 1.0, 0.3362], ["H", 0.1667, 0.1667, 0.3362], ["H", 0.3333, 0.5, 0.3362], ["H", 0.5, 0.8333, 0.3362], ["H", 0.6667, 0.6667, 0.3362], ["H", 0.6667, 0.1667, 0.3362], ["H", 0.8333, 0.5, 0.3362], ["H", 0.0, 0.8333, 0.3362], ["H", 1.0, 0.3333, 0.3362], ["Ga", 0.0011, 0.5008, 0.0066], ["Ga", 0.1613, 0.8357, 0.0004], ["Ga", 0.9995, 0.0013, 0.0002], ["Ga", 0.1689, 0.3359, 0.9995], ["Ga", 0.336, 0.6706, 0.0005], ["Ga", 0.3343, 0.1666, 0.9987], ["Ga", 0.4998, 0.5019, 0.9983], ["Ga", 0.6669, 0.8284, 0.9978], ["Ga", 0.4968, 0.9987, 0.0005], ["Ga", 0.667, 0.3326, 0.002], ["Ga", 0.8373, 0.6729, 0.9974], ["Ga", 0.831, 0.1632, 0.9994], ["N", 0.1663, 0.67, 0.0139], ["N", 0.3305, 0.9997, 0.0136], ["N", 0.1688, 0.1685, 0.0126], ["N", 0.3338, 0.502, 0.0134], ["N", 0.5034, 0.8352, 0.0136], ["N", 0.4994, 0.3344, 0.013], ["N", 0.6687, 0.6642, 0.0127], ["N", 0.8324, 0.9977, 0.0134], ["N", 0.6663, 0.1654, 0.0139], ["N", 0.8345, 0.5039, 0.0129], ["N", 0.9972, 0.835, 0.014], ["N", 0.999, 0.3321, 0.0134], ["Ga", 0.1686, 0.669, 0.0552], ["Ga", 0.3333, 0.0005, 0.0544], ["Ga", 0.1673, 0.1666, 0.0539], ["Ga", 0.334, 0.5003, 0.0542], ["Ga", 0.5017, 0.8341, 0.0542], ["Ga", 0.4988, 0.3337, 0.0541], ["Ga", 0.6669, 0.6666, 0.0536], ["Ga", 0.8326, 0.9986, 0.054], ["Ga", 0.6666, 0.1657, 0.0546], ["Ga", 0.832, 0.5015, 0.0549], ["Ga", 0.999, 0.8334, 0.0545], ["Ga", 0.9998, 0.3311, 0.055], ["N", 0.0, 0.5, 0.068], ["N", 0.1667, 0.8333, 0.068], ["N", 0.0, 0.0, 0.068], ["N", 0.1667, 0.3333, 0.068], ["N", 0.3333, 0.6667, 0.068], ["N", 0.3333, 0.1667, 0.068], ["N", 0.5, 0.5, 0.068], ["N", 0.6667, 0.8333, 0.068], ["N", 0.5, 0.0, 0.068], ["N", 0.6667, 0.3333, 0.068], ["N", 0.8333, 0.6667, 0.068], ["N", 0.8333, 0.1667, 0.068], ["Ga", 0.0, 0.5, 0.1091], ["Ga", 0.1667, 0.8333, 0.1091], ["Ga", 0.0, 0.0, 0.1091], ["Ga", 0.1667, 0.3333, 0.1091], ["Ga", 0.3333, 0.6667, 0.1091], ["Ga", 0.3333, 0.1667, 0.1091], ["Ga", 0.5, 0.5, 0.1091], ["Ga", 0.6667, 0.8333, 0.1091], ["Ga", 0.5, 0.0, 0.1091], ["Ga", 0.6667, 0.3333, 0.1091], ["Ga", 0.8333, 0.6667, 0.1091], ["Ga", 0.8333, 0.1667, 0.1091], ["N", 0.1667, 0.6667, 0.1225], ["N", 0.3333, 1.0, 0.1225], ["N", 0.1667, 0.1667, 0.1225], ["N", 0.3333, 0.5, 0.1225], ["N", 0.5, 0.8333, 0.1225], ["N", 0.5, 0.3333, 0.1225], ["N", 0.6667, 0.6667, 0.1225], ["N", 0.8333, 1.0, 0.1225], ["N", 0.6667, 0.1667, 0.1225], ["N", 0.8333, 0.5, 0.1225], ["N", 0.0, 0.8333, 0.1225], ["N", 1.0, 0.3333, 0.1225], ["Ga", 0.1667, 0.6667, 0.1636], ["Ga", 0.3333, 1.0, 0.1636], ["Ga", 0.1667, 0.1667, 0.1636], ["Ga", 0.3333, 0.5, 0.1636], ["Ga", 0.5, 0.8333, 0.1636], ["Ga", 0.5, 0.3333, 0.1636], ["Ga", 0.6667, 0.6667, 0.1636], ["Ga", 0.8333, 1.0, 0.1636], ["Ga", 0.6667, 0.1667, 0.1636], ["Ga", 0.8333, 0.5, 0.1636], ["Ga", 0.0, 0.8333, 0.1636], ["Ga", 1.0, 0.3333, 0.1636], ["N", 0.0, 0.5, 0.1771], ["N", 0.1667, 0.8333, 0.1771], ["N", 0.0, 0.0, 0.1771], ["N", 0.1667, 0.3333, 0.1771], ["N", 0.3333, 0.6667, 0.1771], ["N", 0.3333, 0.1667, 0.1771], ["N", 0.5, 0.5, 0.1771], ["N", 0.6667, 0.8333, 0.1771], ["N", 0.5, 0.0, 0.1771], ["N", 0.6667, 0.3333, 0.1771], ["N", 0.8333, 0.6667, 0.1771], ["N", 0.8333, 0.1667, 0.1771], ["Ga", 0.0, 0.5, 0.2182], ["Ga", 0.1667, 0.8333, 0.2182], ["Ga", 0.0, 0.0, 0.2182], ["Ga", 0.1667, 0.3333, 0.2182], ["Ga", 0.3333, 0.6667, 0.2182], ["Ga", 0.3333, 0.1667, 0.2182], ["Ga", 0.5, 0.5, 0.2182], ["Ga", 0.6667, 0.8333, 0.2182], ["Ga", 0.5, 0.0, 0.2182], ["Ga", 0.6667, 0.3333, 0.2182], ["Ga", 0.8333, 0.6667, 0.2182], ["Ga", 0.8333, 0.1667, 0.2182], ["N", 0.1667, 0.6667, 0.2316], ["N", 0.3333, 1.0, 0.2316], ["N", 0.1667, 0.1667, 0.2316], ["N", 0.3333, 0.5, 0.2316], ["N", 0.5, 0.8333, 0.2316], ["N", 0.5, 0.3333, 0.2316], ["N", 0.6667, 0.6667, 0.2316], ["N", 0.8333, 1.0, 0.2316], ["N", 0.6667, 0.1667, 0.2316], ["N", 0.8333, 0.5, 0.2316], ["N", 0.0, 0.8333, 0.2316], ["N", 1.0, 0.3333, 0.2316], ["H", 0.3333, 1.0, 0.253], ["H", 0.1667, 0.1667, 0.253], ["H", 0.3333, 0.5, 0.253], ["H", 0.5, 0.8333, 0.253], ["H", 0.6667, 0.6667, 0.253], ["H", 0.6667, 0.1667, 0.253], ["H", 0.8333, 0.5, 0.253], ["H", 0.0, 0.8333, 0.253], ["H", 1.0, 0.3333, 0.253], ["O", 0.844, 0.6773, 0.6325], ["O", 0.6797, 0.3302, 0.6287], ["O", 0.2689, 0.5722, 0.8633], ["Y", 0.2812, 0.5941, 0.7127], ["O", 0.5424, 0.3049, 0.7629], ["Y", 0.2274, 0.7168, 0.8358], ["O", 0.1899, 0.6202, 0.9154], ["O", 0.6629, 0.8145, 0.9597], ["Nb", 0.5252, 0.2202, 0.9398], ["O", 0.6879, 0.1769, 0.729], ["O", 0.0478, 0.0366, 0.9069], ["O", 0.6534, 0.7681, 0.8664], ["Y", 0.0084, 0.1814, 0.9333], ["O", 0.7923, 0.5685, 0.8239], ["Nb", 0.2995, 0.2985, 0.6567], ["O", 0.3459, 0.738, 0.7964], ["Nb", 0.934, 0.2137, 0.8293], ["O", 0.3649, 0.5277, 0.7579], ["Y", 0.2965, 0.8278, 0.9358], ["O", 0.14, 0.3596, 0.901], ["Y", 0.0387, 0.6941, 0.6542], ["O", 0.2628, 0.2514, 0.7803], ["O", 0.2838, 0.9367, 0.8433], ["O", 0.1864, 0.8379, 0.6257], ["O", 0.8721, 0.1956, 0.7921], ["O", 0.3591, 0.1665, 0.9598], ["O", 0.4313, 0.7592, 0.6877], ["Y", 0.7526, 0.7428, 0.7226], ["O", 0.317, 0.2284, 0.8705], ["O", 0.4781, 0.8116, 0.9094], ["O", 0.8121, 0.0798, 0.9054], ["O", 0.0799, 0.6763, 0.7986], ["O", 0.5244, 0.0229, 0.6281], ["Y", 0.7513, 0.2232, 0.8841], ["Y", 0.7048, 0.2295, 0.7718], ["Y", 0.9559, 0.1397, 0.6976], ["O", 0.3224, 0.6791, 0.9629], ["O", 0.669, 0.8698, 0.739], ["O", 0.4919, 0.5089, 0.96], ["Nb", 0.0081, 0.8721, 0.9344], ["O", 0.0977, 0.5701, 0.6874], ["Y", 0.477, 0.6661, 0.6529], ["O", 0.1606, 0.1744, 0.6795], ["O", 0.5183, 0.0923, 0.6835], ["O", 0.5518, 0.3609, 0.9154], ["Y", 0.5681, 0.9493, 0.7102], ["Y", 0.1427, 0.3552, 0.7698], ["O", 0.4464, 0.4468, 0.8309], ["Y", 0.2422, 0.36, 0.8524], ["Y", 0.9176, 0.4178, 0.7159], ["Y", 0.3414, 0.1079, 0.772], ["O", 0.9608, 0.8412, 0.8555], ["O", 0.3004, 0.6308, 0.6275], ["Y", 0.7025, 0.1792, 0.6568], ["Nb", 0.4745, 0.7127, 0.8774], ["O", 0.8567, 0.6922, 0.9586], ["O", 0.4592, 0.3263, 0.6773], ["Y", 0.6673, 0.6014, 0.9295], ["Y", 0.3189, 0.5151, 0.9363], ["O", 0.1185, 0.3652, 0.8158], ["Y", 0.8217, 0.8701, 0.6553], ["Y", 0.5112, 0.0363, 0.8356], ["O", 0.9532, 0.3466, 0.8577], ["Y", 0.5391, 0.2562, 0.7136], ["Y", 0.3443, 0.0043, 0.6523], ["Y", 0.6621, 0.4848, 0.6558], ["O", 0.0281, 0.2949, 0.7303], ["O", 0.3243, 0.1709, 0.6295], ["O", 0.8416, 0.4409, 0.7586], ["O", 0.5643, 0.1137, 0.9134], ["O", 0.4623, 0.55, 0.8985], ["O", 0.1976, 0.8853, 0.7603], ["O", 0.74, 0.0083, 0.6782], ["O", 0.9772, 0.0033, 0.6279], ["O", 0.4857, 0.0002, 0.9617], ["Nb", 0.0703, 0.4831, 0.8912], ["O", 0.5082, 0.0719, 0.7923], ["O", 0.7488, 0.5581, 0.8834], ["O", 0.9228, 0.2882, 0.6736], ["O", 0.1803, 0.3196, 0.6273], ["O", 0.7514, 0.0853, 0.847], ["O", 0.1507, 0.8742, 0.9096], ["O", 0.0249, 0.1254, 0.8467], ["O", 0.3002, 0.4651, 0.6757], ["O", 0.8427, 0.7984, 0.9124], ["O", 0.7442, 0.4108, 0.6902], ["O", 0.3845, 0.7919, 0.7423], ["Y", 0.522, 0.7459, 0.7702], ["O", 0.3245, 0.1094, 0.7276], ["Y", 0.1174, 0.9269, 0.7179], ["Y", 0.8677, 0.6225, 0.7774], ["O", 0.1387, 0.8358, 0.9622], ["O", 0.6616, 0.6398, 0.7689], ["O", 0.9263, 0.9235, 0.7005], ["O", 0.0117, 0.0067, 0.9609], ["O", 0.6496, 0.8159, 0.627], ["Y", 0.1124, 0.447, 0.651], ["Nb", 0.8828, 0.6477, 0.8566], ["Nb", 0.2181, 0.7314, 0.7685], ["O", 0.6055, 0.2412, 0.8554], ["O", 0.9324, 0.7344, 0.7381], ["O", 0.6727, 0.3261, 0.9633], ["O", 0.6673, 0.6673, 0.6798], ["O", 0.1637, 0.3424, 0.9612], ["O", 0.486, 0.483, 0.63], ["Y", 0.5358, 0.3849, 0.8668], ["O", 0.4534, 0.8248, 0.8493], ["O", 0.1256, 0.5643, 0.748], ["Y", 0.4771, 0.4387, 0.7846], ["O", 0.9966, 0.5169, 0.6268], ["Y", 0.6516, 0.9782, 0.9386], ["Y", 0.1784, 0.0099, 0.8717], ["Y", 0.8526, 0.9523, 0.8761], ["O", 0.174, 0.8685, 0.6813], ["O", 0.906, 0.3984, 0.9104], ["O", 0.8328, 0.1465, 0.9616], ["O", 0.0354, 0.6181, 0.8649]]}, "definitions": "The barrier for holes is the channel's valence edge less the insulator's, and that for electrons is the insulator's conduction edge less the channel's. By our own rule, the glass's valence edge passes over one filled level for every 20 anions, which in oxides usually puts it 0.2 to 0.7 eV under the highest, and with nitrogen can put it further. Its conduction edge passes over up to as many empty levels that are spread over fewer than ten atoms.", "run_times": ["r²SCAN and HSE06 on the channel's crystal (4 atoms): 11 s on 16 vCPUs (Intel Xeon).", "melt, quench and vibrations of the glass with PET-MAD, 6 runs (97 atoms): 916 to 1,839 s each on 4 vCPUs (AMD EPYC, Intel Xeon).", "r²SCAN relaxation of the glass in the DFT code, 6 runs (97 atoms): 87 to 740 s each on 16 vCPUs (AMD EPYC, Intel Xeon).", "levels of the glass in the DFT code, once with HSE06 and twice with dielectric-dependent PBE0, 6 runs (97 atoms): 154 to 542 s each on 16 vCPUs (AMD EPYC, Intel Xeon).", "melt and quench of the insulator on the channel with PET-MAD, 10 runs (285 atoms): 639 to 1,618 s each on 16 vCPUs (AMD EPYC, Intel Xeon).", "r²SCAN relaxation of the stack in the DFT code, 10 runs (375 atoms): 324 to 1,164 s each on 16 vCPUs (AMD EPYC, Intel Xeon)."]}